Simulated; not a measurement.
{"material": "amorphous Si₇₇Ti₁₂P₁₁ oxide", "family": "silicate glasses and oxynitrides", "design": {"base": "Si", "second": "Ti", "second_percent": 12, "third": "P", "third_percent": 11, "fourth": null, "fourth_percent": 0, "nitrogen": 0}, "nominal_atomic_percent": {"O": 67.27, "P": 3.6, "Si": 25.2, "Ti": 3.93}, "method": "One cell of this glass, which learned potentials quenched from the melt and DFT then relaxed. One cell's values scatter about the glass's. Springs kept the hot anions from pairing. So fast a quench leaves more disorder than a real glass has, and the composition may really crystallise or unmix. VASP then calculated the cells in r²SCAN+rVV10 at one k-point, without spin. A cell counts as relaxed if no force is over 0.15 eV/Å. A learned potential proposes how the ions follow a strain or a field, and directions in which it slides are pinned. That can leave one cell's modulus a fifth too high. The moduli are Voigt's averages, an upper bound. Neighbours are counted within 1.32 times the cation's usual distance to its three nearest anions, and their means are over the cations. The mean bond length averages each kind of bond's median. The formation energy is from the elements' crystals and molecules, whose runs had their own cutoff and k-meshes, with no correction. The electrons' responses are plain r²SCAN's. The spectrum is of independent electrons on a finer mesh, with the empty bands raised by HSE06's shift. Tauc's line is fitted where α is 30,000 to 100,000 per cm, and no gap is given where it ends well below the cells' lowest transitions. The index is at 633 nm, from ε∞ in a finite field, with that spectrum's dispersion.", "check_against_measurements": {"summary": "Against measurements on dense films and bulk glasses of oxides and oxynitrides, this method's mean error, and its root-mean-square error in a change, were: density 1% low and 5% (45 cases); Young's modulus 18% low and 21% (29 cases); index 1% high and 3% (34 cases); dielectric constant κ 3% low and 37% (76 cases); Tauc gap 13% low and 23% (31 cases, and 1 with no value). Over amorphous materials of all sorts, they were 1% high and 2% for 50 bond lengths, and 1% high and 13% for 53 coordination numbers. No formation energy or thermal conductivity was compared.", "properties": {"density": {"bar": "met", "least_change_taken_as_resolved": "12%"}, "Young's modulus": {"bar": "missed, with an error in a change of 21% (23% among films), against a bar of 11% and 64% for predicting no change", "least_change_taken_as_resolved": "26%"}, "refractive index": {"bar": "missed, with an error in a change of 4.1% among films, against a bar of 3.5% and 19% for predicting no change", "least_change_taken_as_resolved": "7%"}, "dielectric constant κ": {"bar": "missed, with an error in a change of 37% (45% among films), against a bar of 15% and 90% for predicting no change", "least_change_taken_as_resolved": "57%"}, "Tauc gap": {"bar": "missed, with an error in a change of 23%, against a bar of 9% and 39% for predicting no change", "least_change_taken_as_resolved": "26%"}, "mean bond length": {"bar": "missed, with an error in a change of 2.7% among films, against a bar of 2% and 22% for predicting no change", "least_change_taken_as_resolved": "4%"}, "mean coordination number": {"bar": "missed, with an error in a change of 13% (15% among films), against a bar of 10% and 69% for predicting no change", "least_change_taken_as_resolved": "17%"}}}, "atoms_in_the_cell": {"O": 68, "P": 4, "Si": 25, "Ti": 4}, "density_g_per_cm3": 2.341, "youngs_modulus_gpa": 51.124, "mean_coordination": 4.061, "mean_bond_length_angstrom": 1.636, "formation_energy_ev_per_atom": -2.92, "static_dielectric_constant": 4.695, "refractive_index": 1.535, "tauc_gap_ev": 5.267, "bulk_modulus_gpa": 27.27, "shear_modulus_gpa": 21.525, "electronic_dielectric_constant": 2.316, "hse06_gap_between_levels_at_gamma_ev": 5.186, "failures": [], "structure_from_the_learned_potential": {"cubic_cell_side_angstrom": 11.477, "positions_angstrom": {"O": [[1.119, 7.69, 5.31], [8.841, 11.461, 2.029], [2.085, 2.876, 9.973], [5.294, 7.783, 0.066], [0.652, 0.524, 10.237], [11.23, 2.875, 5.681], [1.847, 1.108, 3.396], [8.186, 10.188, 5.937], [6.391, 0.742, 1.276], [4.572, 2.051, 7.07], [4.263, 9.119, 8.874], [4.342, 2.013, 0.049], [5.209, 8.623, 2.59], [0.496, 9.452, 1.357], [5.427, 6.887, 8.101], [7.618, 8.221, 7.48], [11.217, 4.931, 4.018], [3.459, 8.689, 4.539], [3.847, 0.635, 4.976], [5.052, 5.53, 1.895], [0.476, 7.738, 8.942], [1.396, 7.428, 11.375], [3.185, 7.685, 6.936], [9.529, 2.445, 0.21], [3.687, 11.1, 7.272], [6.673, 4.901, 10.787], [6.022, 3.203, 1.891], [3.445, 0.011, 9.856], [1.164, 3.83, 7.688], [10.749, 10.227, 8.995], [10.209, 8.157, 4.91], [7.193, 7.13, 1.42], [0.384, 6.893, 2.264], [6.643, 3.43, 6.05], [7.043, 6.052, 6.079], [10.935, 3.295, 9.61], [2.108, 0.819, 0.962], [4.272, 1.541, 2.604], [7.013, 9.777, 1.096], [11.352, 9.204, 6.793], [6.797, 10.829, 3.567], [4.399, 4.003, 3.932], [1.965, 1.552, 6.634], [1.802, 9.915, 8.535], [7.739, 5.729, 8.551], [0.858, 2.843, 1.798], [9.651, 9.024, 2.425], [4.325, 4.573, 6.527], [2.67, 8.139, 2.06], [7.728, 8.372, 4.054], [9.001, 4.35, 5.399], [6.029, 9.398, 5.881], [10.459, 4.727, 1.508], [9.377, 6.498, 3.105], [11.266, 0.724, 2.023], [0.426, 9.989, 4.412], [9.741, 0.963, 9.525], [8.318, 3.258, 9.456], [2.175, 3.725, 5.242], [9.782, 2.816, 3.411], [5.906, 3.795, 8.536], [1.013, 5.317, 9.86], [3.12, 6.127, 4.786], [3.031, 6.858, 9.368], [3.473, 10.565, 2.794], [10.156, 10.73, 11.287], [6.892, 4.79, 3.787], [6.82, 10.562, 8.147]], "P": [[1.177, 1.359, 2.031], [7.139, 9.675, 7.046], [0.071, 8.864, 5.28], [10.784, 11.383, 10.05]], "Si": [[9.231, 8.019, 3.58], [7.148, 9.735, 4.685], [10.779, 5.792, 2.701], [0.387, 9.23, 8.331], [1.488, 6.849, 9.887], [0.945, 3.815, 9.29], [7.416, 4.66, 5.312], [3.329, 10.412, 8.665], [1.203, 8.011, 1.393], [3.505, 4.611, 5.123], [3.406, 0.534, 3.46], [5.589, 4.388, 2.905], [1.241, 2.976, 6.32], [3.682, 8.98, 2.971], [7.296, 11.105, 1.997], [2.75, 7.555, 5.407], [3.496, 0.997, 6.496], [10.305, 3.735, 4.66], [6.943, 6.724, 7.547], [6.183, 8.437, 1.302], [5.371, 3.441, 7.06], [7.177, 4.405, 9.345], [9.61, 2.523, 10.071], [5.26, 1.871, 1.383], [4.007, 7.621, 8.329]], "Ti": [[10.404, 2.938, 1.714], [10.421, 10.471, 1.631], [2.769, 1.396, 10.771], [6.004, 6.134, 0.477]]}}, "structure_relaxed_by_dft": {"cubic_cell_side_angstrom": 11.43, "positions_angstrom": {"O": [[1.104, 7.765, 5.244], [8.868, 11.427, 2.152], [2.088, 2.857, 9.941], [5.33, 7.795, 0.021], [0.586, 0.481, 10.253], [11.165, 2.823, 5.66], [1.88, 1.142, 3.367], [8.141, 10.165, 5.933], [6.466, 0.785, 1.26], [4.536, 2.039, 7.042], [4.217, 9.046, 8.87], [4.414, 2.049, 0.024], [5.22, 8.607, 2.546], [0.542, 9.428, 1.367], [5.395, 6.841, 8.069], [7.576, 8.217, 7.493], [11.182, 4.888, 3.998], [3.492, 8.641, 4.506], [3.865, 0.613, 4.944], [5.022, 5.567, 1.877], [0.491, 7.687, 8.851], [1.371, 7.39, 11.31], [3.145, 7.656, 6.904], [9.447, 2.401, 0.215], [3.698, 11.016, 7.24], [6.659, 4.862, 10.759], [6.032, 3.243, 1.88], [3.447, 0.01, 9.825], [1.163, 3.78, 7.649], [10.664, 10.117, 9.024], [10.131, 8.127, 4.913], [7.197, 7.108, 1.393], [0.377, 6.868, 2.259], [6.601, 3.434, 6.015], [7.027, 6.062, 6.055], [10.883, 3.195, 9.562], [2.154, 0.86, 0.948], [4.331, 1.516, 2.577], [7.059, 9.765, 1.1], [11.295, 9.241, 6.749], [6.743, 10.805, 3.564], [4.364, 4.009, 3.886], [1.944, 1.48, 6.604], [1.772, 9.903, 8.503], [7.711, 5.704, 8.527], [0.873, 2.867, 1.782], [9.62, 8.932, 2.395], [4.286, 4.569, 6.484], [2.687, 8.068, 2.039], [7.667, 8.348, 4.035], [8.963, 4.339, 5.38], [5.985, 9.374, 5.888], [10.406, 4.701, 1.483], [9.322, 6.436, 3.121], [11.262, 0.741, 1.983], [0.285, 10.017, 4.342], [9.635, 0.887, 9.511], [8.268, 3.214, 9.394], [2.166, 3.646, 5.204], [9.729, 2.786, 3.388], [5.857, 3.792, 8.502], [0.948, 5.266, 9.817], [3.018, 6.093, 4.761], [3.006, 6.76, 9.322], [3.448, 10.517, 2.755], [10.052, 10.648, 11.311], [6.856, 4.831, 3.771], [6.776, 10.56, 8.133]], "P": [[1.206, 1.39, 2.004], [7.098, 9.662, 7.046], [0.015, 8.889, 5.241], [10.686, 11.284, 10.067]], "Si": [[9.167, 7.963, 3.572], [7.098, 9.711, 4.684], [10.732, 5.753, 2.686], [0.369, 9.199, 8.294], [1.458, 6.786, 9.829], [0.923, 3.761, 9.249], [7.384, 4.666, 5.29], [3.312, 10.357, 8.641], [1.212, 7.965, 1.38], [3.456, 4.587, 5.083], [3.428, 0.536, 3.425], [5.563, 4.419, 2.884], [1.227, 2.91, 6.289], [3.692, 8.937, 2.934], [7.322, 11.087, 2.021], [2.721, 7.542, 5.37], [3.487, 0.958, 6.464], [10.255, 3.699, 4.641], [6.919, 6.712, 7.531], [6.21, 8.433, 1.271], [5.328, 3.434, 7.025], [7.143, 4.373, 9.305], [9.539, 2.457, 10.028], [5.315, 1.892, 1.368], [3.969, 7.558, 8.295]], "Ti": [[10.355, 2.913, 1.693], [10.413, 10.409, 1.693], [2.847, 1.425, 10.737], [5.991, 6.13, 0.45]]}}, "run_times": ["melt and quench on the learned potential PET-MAD-S 1.6 (with VASP's single points, to correct its pressure), 6 runs (100 to 101 atoms): 6,220 to 9,003 s each on 4 vCPUs (AMD EPYC).", "r²SCAN+rVV10 relaxation in VASP, 6 runs (100 to 101 atoms): 393 to 1,354 s each on 16 vCPUs (AMD EPYC, Intel Xeon).", "r²SCAN response to a field in VASP, 4 runs (100 to 101 atoms): 845 to 2,644 s each on 16 vCPUs (AMD EPYC, Intel Xeon).", "r²SCAN response to a field in VASP (again, by damped steps, as the Born charges had missed their sum rule), 3 runs (100 to 101 atoms): 1,077 to 2,453 s each on 16 vCPUs (AMD EPYC, Intel Xeon).", "r²SCAN+rVV10 force constants in VASP, 4 runs (100 to 101 atoms): 488 to 1,063 s each on 16 vCPUs (AMD EPYC, Intel Xeon).", "r²SCAN+rVV10 elastic constants in VASP, 6 runs (100 to 101 atoms): 833 to 1,657 s each on 16 vCPUs (AMD EPYC, Intel Xeon).", "HSE06 levels in VASP, 4 runs (100 to 101 atoms): 144 to 193 s each on 16 vCPUs (AMD EPYC, Intel Xeon).", "r²SCAN optical spectrum in VASP, 4 runs (100 to 101 atoms): 441 to 672 s each on 16 vCPUs (AMD EPYC, Intel Xeon)."]}